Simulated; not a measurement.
{"formula": "Sb2F7", "space_group": "P2_1/m", "property": "infrared spectrum", "method": {"name": "r²SCAN+rVV10, from the harmonic vibrations at Γ and the Born charges, with the response to a field in r²SCAN", "program": "dft", "known_error": "In our tests of r²SCAN on 200 measured infrared and Raman lines of 41 crystals, half of the frequencies were within 1.6% and nine in ten within 7%, soft ones worst, but no intensity was compared with a measurement."}, "notes": ["By symmetry, the optical modes are 30Ag + 24Bg, seen in Raman spectra alone; and 23Au + 28Bu, seen in infrared spectra alone.", "Only a few kinds of bond are examined in naming a mode's motion, so it may also stretch others.", "The lines are at their harmonic, transverse frequencies. Stability away from Γ wasn't calculated. Intensities are areas, averaged over directions and for a mole of the formula as it's written. A relative one has the largest as 100, and is null where symmetry forbids the line. Brackets give the direction of the field that is absorbed. Only the main shares of the kinetic energy are given.", "The values leave out spin–orbit coupling.", "The remaining notes are on the crystal's structure and ground state.", "The gap of a halide in r²SCAN+rVV10 is typically 25 to 35% too narrow, by our tests."], "values": {"infrared_active_lines": 51, "strongest_line_cm-1": 451, "its_intensity_km_per_mol": 537, "total_intensity_km_per_mol": 3122, "highest_polar_longitudinal_frequency_cm-1": 686, "lines": [{"frequency_cm-1": 30, "symmetry": "Au (∥ b)", "relative_intensity": 7, "raman_active": false, "kinetic_energy": "F 50%, Sb 50%"}, {"frequency_cm-1": 35, "symmetry": "Ag", "relative_intensity": null, "raman_active": true, "kinetic_energy": "Sb 59%, F 41%"}, {"frequency_cm-1": 37, "symmetry": "Bg", "relative_intensity": null, "raman_active": true, "kinetic_energy": "Sb 91%"}, {"frequency_cm-1": 41, "symmetry": "Bu (⊥ b)", "relative_intensity": 1, "raman_active": false, "kinetic_energy": "F 51%, Sb 49%"}, {"frequency_cm-1": 45, "symmetry": "Ag", "relative_intensity": null, "raman_active": true, "kinetic_energy": "F 52%, Sb 48%"}, {"frequency_cm-1": 52, "symmetry": "Ag", "relative_intensity": null, "raman_active": true, "kinetic_energy": "Sb 64%, F 36%"}, {"frequency_cm-1": 53, "symmetry": "Au (∥ b)", "relative_intensity": 2, "raman_active": false, "kinetic_energy": "F 58%, Sb 42%"}, {"frequency_cm-1": 57, "symmetry": "Bg", "relative_intensity": null, "raman_active": true, "kinetic_energy": "Sb 73%, F 27%"}, {"frequency_cm-1": 61, "symmetry": "Ag", "relative_intensity": null, "raman_active": true, "kinetic_energy": "F 53%, Sb 47%"}, {"frequency_cm-1": 66, "symmetry": "Bg", "relative_intensity": null, "raman_active": true, "kinetic_energy": "F 65%, Sb 35%"}, {"frequency_cm-1": 68, "symmetry": "Bu (⊥ b)", "relative_intensity": 11, "raman_active": false, "kinetic_energy": "F 66%, Sb 34%"}, {"frequency_cm-1": 71, "symmetry": "Bg", "relative_intensity": null, "raman_active": true, "kinetic_energy": "Sb 51%, F 49%"}, {"frequency_cm-1": 72, "symmetry": "Au (∥ b)", "relative_intensity": 0, "raman_active": false, "kinetic_energy": "Sb 67%, F 33%"}, {"frequency_cm-1": 78, "symmetry": "Ag", "relative_intensity": null, "raman_active": true, "kinetic_energy": "F 64%, Sb 36%"}, {"frequency_cm-1": 78, "symmetry": "Bg", "relative_intensity": null, "raman_active": true, "kinetic_energy": "F 87%"}, {"frequency_cm-1": 82, "symmetry": "Au (∥ b)", "relative_intensity": 12, "raman_active": false, "kinetic_energy": "F 85%"}, {"frequency_cm-1": 90, "symmetry": "Au (∥ b)", "relative_intensity": 6, "raman_active": false, "kinetic_energy": "F 59%, Sb 41%"}, {"frequency_cm-1": 90, "symmetry": "Bu (⊥ b)", "relative_intensity": 1, "raman_active": false, "kinetic_energy": "Sb 61%, F 39%"}, {"frequency_cm-1": 90, "symmetry": "Bg", "relative_intensity": null, "raman_active": true, "kinetic_energy": "F 87%"}, {"frequency_cm-1": 91, "symmetry": "Ag", "relative_intensity": null, "raman_active": true, "kinetic_energy": "Sb 76%, F 24%"}, {"frequency_cm-1": 92, "symmetry": "Bu (⊥ b)", "relative_intensity": 8, "raman_active": false, "kinetic_energy": "F 53%, Sb 47%"}, {"frequency_cm-1": 93, "symmetry": "Bg", "relative_intensity": null, "raman_active": true, "kinetic_energy": "F 75%, Sb 25%"}, {"frequency_cm-1": 97, "symmetry": "Bu (⊥ b)", "relative_intensity": 3, "raman_active": false, "kinetic_energy": "F 74%, Sb 26%"}, {"frequency_cm-1": 99, "symmetry": "Bu (⊥ b)", "relative_intensity": 0, "raman_active": false, "kinetic_energy": "F 73%, Sb 27%"}, {"frequency_cm-1": 101, "symmetry": "Ag", "relative_intensity": null, "raman_active": true, "kinetic_energy": "F 69%, Sb 31%"}, {"frequency_cm-1": 104, "symmetry": "Ag", "relative_intensity": null, "raman_active": true, "kinetic_energy": "F 71%, Sb 29%"}, {"frequency_cm-1": 105, "symmetry": "Au (∥ b)", "relative_intensity": 42, "raman_active": false, "kinetic_energy": "F 63%, Sb 37%"}, {"frequency_cm-1": 110, "symmetry": "Bg", "relative_intensity": null, "raman_active": true, "kinetic_energy": "F 59%, Sb 41%"}, {"frequency_cm-1": 119, "symmetry": "Au (∥ b)", "relative_intensity": 25, "raman_active": false, "kinetic_energy": "F 88%"}, {"frequency_cm-1": 134, "symmetry": "Bu (⊥ b)", "relative_intensity": 5, "raman_active": false, "kinetic_energy": "F 52%, Sb 48%"}, {"frequency_cm-1": 137, "symmetry": "Au (∥ b)", "relative_intensity": 48, "raman_active": false, "kinetic_energy": "F 65%, Sb 35%"}, {"frequency_cm-1": 142, "symmetry": "Ag", "relative_intensity": null, "raman_active": true, "kinetic_energy": "Sb 59%, F 41%"}, {"frequency_cm-1": 149, "symmetry": "Bg", "relative_intensity": null, "raman_active": true, "kinetic_energy": "F 92%"}, {"frequency_cm-1": 156, "symmetry": "Bg", "relative_intensity": null, "raman_active": true, "kinetic_energy": "F 70%, Sb 30%"}, {"frequency_cm-1": 158, "symmetry": "Ag", "relative_intensity": null, "raman_active": true, "kinetic_energy": "F 90%"}, {"frequency_cm-1": 162, "symmetry": "Au (∥ b)", "relative_intensity": 0, "raman_active": false, "kinetic_energy": "F 95%"}, {"frequency_cm-1": 162, "symmetry": "Bg", "relative_intensity": null, "raman_active": true, "kinetic_energy": "F 96%"}, {"frequency_cm-1": 170, "symmetry": "Ag", "relative_intensity": null, "raman_active": true, "kinetic_energy": "F 90%"}, {"frequency_cm-1": 172, "symmetry": "Au (∥ b)", "relative_intensity": 9, "raman_active": false, "kinetic_energy": "F 92%"}, {"frequency_cm-1": 172, "symmetry": "Bu (⊥ b)", "relative_intensity": 1, "raman_active": false, "kinetic_energy": "F 80%, Sb 20%"}, {"frequency_cm-1": 178, "symmetry": "Bu (⊥ b)", "relative_intensity": 6, "raman_active": false, "kinetic_energy": "F 89%"}, {"frequency_cm-1": 180, "symmetry": "Bu (⊥ b)", "relative_intensity": 4, "raman_active": false, "kinetic_energy": "F 65%, Sb 35%"}, {"frequency_cm-1": 185, "symmetry": "Ag", "relative_intensity": null, "raman_active": true, "kinetic_energy": "F 89%"}, {"frequency_cm-1": 190, "symmetry": "Au (∥ b)", "relative_intensity": 0, "raman_active": false, "kinetic_energy": "F 96%"}, {"frequency_cm-1": 197, "symmetry": "Ag", "relative_intensity": null, "raman_active": true, "kinetic_energy": "F 99%"}, {"frequency_cm-1": 198, "symmetry": "Bg", "relative_intensity": null, "raman_active": true, "kinetic_energy": "F 98%"}, {"frequency_cm-1": 199, "symmetry": "Au (∥ b)", "relative_intensity": 0, "raman_active": false, "kinetic_energy": "F 98%"}, {"frequency_cm-1": 205, "symmetry": "Bg", "relative_intensity": null, "raman_active": true, "kinetic_energy": "F 96%"}, {"frequency_cm-1": 205, "symmetry": "Bu (⊥ b)", "relative_intensity": 0, "raman_active": false, "kinetic_energy": "F 94%"}, {"frequency_cm-1": 218, "symmetry": "Au (∥ b)", "relative_intensity": 0, "raman_active": false, "kinetic_energy": "F 85%"}, {"frequency_cm-1": 222, "symmetry": "Bu (⊥ b)", "relative_intensity": 18, "raman_active": false, "kinetic_energy": "F 87%"}, {"frequency_cm-1": 229, "symmetry": "Ag", "relative_intensity": null, "raman_active": true, "kinetic_energy": "F 80%, Sb 20%"}, {"frequency_cm-1": 231, "symmetry": "Bg", "relative_intensity": null, "raman_active": true, "kinetic_energy": "F 93%"}, {"frequency_cm-1": 234, "symmetry": "Au (∥ b)", "relative_intensity": 0, "raman_active": false, "kinetic_energy": "F 83%, Sb 17%"}, {"frequency_cm-1": 238, "symmetry": "Ag", "relative_intensity": null, "raman_active": true, "kinetic_energy": "F 87%"}, {"frequency_cm-1": 243, "symmetry": "Bu (⊥ b)", "relative_intensity": 1, "raman_active": false, "kinetic_energy": "F 96%"}, {"frequency_cm-1": 251, "symmetry": "Ag", "relative_intensity": null, "raman_active": true, "kinetic_energy": "F 74%, Sb 26%"}, {"frequency_cm-1": 252, "symmetry": "Bu (⊥ b)", "relative_intensity": 9, "raman_active": false, "kinetic_energy": "F 72%, Sb 28%"}, {"frequency_cm-1": 262, "symmetry": "Ag", "relative_intensity": null, "raman_active": true, "kinetic_energy": "F 81%, Sb 19%"}, {"frequency_cm-1": 265, "symmetry": "Bu (⊥ b)", "relative_intensity": 2, "raman_active": false, "kinetic_energy": "F 95%"}, {"frequency_cm-1": 266, "symmetry": "Bg", "relative_intensity": null, "raman_active": true, "kinetic_energy": "F 99%"}, {"frequency_cm-1": 269, "symmetry": "Au (∥ b)", "relative_intensity": 2, "raman_active": false, "kinetic_energy": "F 88%"}, {"frequency_cm-1": 272, "symmetry": "Au (∥ b)", "relative_intensity": 3, "raman_active": false, "kinetic_energy": "F 84%, Sb 16%"}, {"frequency_cm-1": 276, "symmetry": "Ag", "relative_intensity": null, "raman_active": true, "kinetic_energy": "F 87%"}, {"frequency_cm-1": 280, "symmetry": "Bg", "relative_intensity": null, "raman_active": true, "kinetic_energy": "F 89%"}, {"frequency_cm-1": 281, "symmetry": "Bu (⊥ b)", "relative_intensity": 5, "raman_active": false, "kinetic_energy": "F 94%"}, {"frequency_cm-1": 283, "symmetry": "Ag", "relative_intensity": null, "raman_active": true, "kinetic_energy": "F 96%"}, {"frequency_cm-1": 284, "symmetry": "Bu (⊥ b)", "relative_intensity": 9, "raman_active": false, "kinetic_energy": "F 84%, Sb 16%"}, {"frequency_cm-1": 288, "symmetry": "Ag", "relative_intensity": null, "raman_active": true, "kinetic_energy": "F 98%"}, {"frequency_cm-1": 291, "symmetry": "Au (∥ b)", "relative_intensity": 35, "raman_active": false, "kinetic_energy": "F 97%", "motion": "stretches Sb–F"}, {"frequency_cm-1": 292, "symmetry": "Bg", "relative_intensity": null, "raman_active": true, "kinetic_energy": "F 93%", "motion": "stretches Sb–F"}, {"frequency_cm-1": 295, "symmetry": "Bg", "relative_intensity": null, "raman_active": true, "kinetic_energy": "F 80%, Sb 20%"}, {"frequency_cm-1": 295, "symmetry": "Bu (⊥ b)", "relative_intensity": 6, "raman_active": false, "kinetic_energy": "F 85%, Sb 15%"}, {"frequency_cm-1": 310, "symmetry": "Bu (⊥ b)", "relative_intensity": 0, "raman_active": false, "kinetic_energy": "F 92%"}, {"frequency_cm-1": 315, "symmetry": "Ag", "relative_intensity": null, "raman_active": true, "kinetic_energy": "F 70%, Sb 30%"}, {"frequency_cm-1": 322, "symmetry": "Ag", "relative_intensity": null, "raman_active": true, "kinetic_energy": "F 97%"}, {"frequency_cm-1": 325, "symmetry": "Bg", "relative_intensity": null, "raman_active": true, "kinetic_energy": "F 96%"}, {"frequency_cm-1": 326, "symmetry": "Bu (⊥ b)", "relative_intensity": 0, "raman_active": false, "kinetic_energy": "F 72%, Sb 28%"}, {"frequency_cm-1": 335, "symmetry": "Au (∥ b)", "relative_intensity": 10, "raman_active": false, "kinetic_energy": "F 97%", "motion": "stretches Sb–F"}, {"frequency_cm-1": 380, "symmetry": "Au (∥ b)", "relative_intensity": 12, "raman_active": false, "kinetic_energy": "F 93%", "motion": "stretches Sb–F"}, {"frequency_cm-1": 405, "symmetry": "Ag", "relative_intensity": null, "raman_active": true, "kinetic_energy": "F 92%", "motion": "stretches Sb–F"}, {"frequency_cm-1": 446, "symmetry": "Bg", "relative_intensity": null, "raman_active": true, "kinetic_energy": "F 84%, Sb 16%", "motion": "stretches Sb–F"}, {"frequency_cm-1": 451, "symmetry": "Bu (⊥ b)", "relative_intensity": 100, "raman_active": false, "kinetic_energy": "F 93%", "motion": "stretches Sb–F"}, {"frequency_cm-1": 461, "symmetry": "Bg", "relative_intensity": null, "raman_active": true, "kinetic_energy": "F 92%", "motion": "stretches Sb–F"}, {"frequency_cm-1": 474, "symmetry": "Au (∥ b)", "relative_intensity": 0, "raman_active": false, "kinetic_energy": "F 93%", "motion": "stretches Sb–F"}, {"frequency_cm-1": 497, "symmetry": "Bu (⊥ b)", "relative_intensity": 16, "raman_active": false, "kinetic_energy": "F 91%", "motion": "stretches Sb–F"}, {"frequency_cm-1": 503, "symmetry": "Ag", "relative_intensity": null, "raman_active": true, "kinetic_energy": "F 89%", "motion": "stretches Sb–F"}, {"frequency_cm-1": 538, "symmetry": "Bu (⊥ b)", "relative_intensity": 30, "raman_active": false, "kinetic_energy": "F 92%", "motion": "stretches Sb–F"}, {"frequency_cm-1": 540, "symmetry": "Bg", "relative_intensity": null, "raman_active": true, "kinetic_energy": "F 100%", "motion": "stretches Sb–F"}, {"frequency_cm-1": 541, "symmetry": "Au (∥ b)", "relative_intensity": 3, "raman_active": false, "kinetic_energy": "F 88%", "motion": "stretches Sb–F"}, {"frequency_cm-1": 542, "symmetry": "Bg", "relative_intensity": null, "raman_active": true, "kinetic_energy": "F 86%", "motion": "stretches Sb–F"}, {"frequency_cm-1": 547, "symmetry": "Ag", "relative_intensity": null, "raman_active": true, "kinetic_energy": "F 87%", "motion": "stretches Sb–F"}, {"frequency_cm-1": 554, "symmetry": "Ag", "relative_intensity": null, "raman_active": true, "kinetic_energy": "F 97%", "motion": "stretches Sb–F"}, {"frequency_cm-1": 559, "symmetry": "Bu (⊥ b)", "relative_intensity": 26, "raman_active": false, "kinetic_energy": "F 92%", "motion": "stretches Sb–F"}, {"frequency_cm-1": 571, "symmetry": "Au (∥ b)", "relative_intensity": 0, "raman_active": false, "kinetic_energy": "F 97%", "motion": "stretches Sb–F"}, {"frequency_cm-1": 580, "symmetry": "Bu (⊥ b)", "relative_intensity": 23, "raman_active": false, "kinetic_energy": "F 88%", "motion": "stretches Sb–F"}, {"frequency_cm-1": 583, "symmetry": "Ag", "relative_intensity": null, "raman_active": true, "kinetic_energy": "F 88%", "motion": "stretches Sb–F"}, {"frequency_cm-1": 618, "symmetry": "Ag", "relative_intensity": null, "raman_active": true, "kinetic_energy": "F 80%, Sb 20%", "motion": "stretches Sb–F"}, {"frequency_cm-1": 626, "symmetry": "Au (∥ b)", "relative_intensity": 31, "raman_active": false, "kinetic_energy": "F 78%, Sb 22%", "motion": "stretches Sb–F"}, {"frequency_cm-1": 628, "symmetry": "Bu (⊥ b)", "relative_intensity": 4, "raman_active": false, "kinetic_energy": "F 97%", "motion": "stretches Sb–F"}, {"frequency_cm-1": 629, "symmetry": "Bu (⊥ b)", "relative_intensity": 22, "raman_active": false, "kinetic_energy": "F 82%, Sb 18%", "motion": "stretches Sb–F"}, {"frequency_cm-1": 631, "symmetry": "Ag", "relative_intensity": null, "raman_active": true, "kinetic_energy": "F 98%", "motion": "stretches Sb–F"}, {"frequency_cm-1": 649, "symmetry": "Ag", "relative_intensity": null, "raman_active": true, "kinetic_energy": "F 79%, Sb 21%", "motion": "stretches Sb–F"}, {"frequency_cm-1": 662, "symmetry": "Bg", "relative_intensity": null, "raman_active": true, "kinetic_energy": "F 76%, Sb 24%", "motion": "stretches Sb–F"}, {"frequency_cm-1": 666, "symmetry": "Bu (⊥ b)", "relative_intensity": 17, "raman_active": false, "kinetic_energy": "F 77%, Sb 23%", "motion": "stretches Sb–F"}]}, "structure": {"cell": {"a": 4.664, "b": 10.726, "c": 10.687, "beta": 95.44}, "sites": [["Sb", "2e", 0.0788, 0.25, 0.4776], ["Sb", "2e", 0.6478, 0.25, 0.0795], ["Sb", "4f", 0.3055, 0.5608, 0.2274], ["F", "2e", 0.3424, 0.25, 0.624], ["F", "2e", 0.3667, 0.25, 0.935], ["F", "2e", 0.8087, 0.25, 0.3344], ["F", "2e", 0.8511, 0.25, 0.7868], ["F", "4f", 0.0905, 0.0091, 0.7829], ["F", "4f", 0.1367, 0.6246, 0.4476], ["F", "4f", 0.2434, 0.5803, 0.0414], ["F", "4f", 0.2955, 0.1241, 0.4062], ["F", "4f", 0.367, 0.129, 0.1512]], "relaxed_in": "r²SCAN+rVV10", "starting_structure": "a calculated one from the Materials Project"}, "ground_state": {"method": "r²SCAN+rVV10", "program": "dft", "energy_above_hull_meV_per_atom": 0, "magnetic_order": "none"}, "notes_on_the_results": {"notes": ["The Born charges, as means over directions and each element's atoms, are 4.13 for Sb and −1.18 for F. A line's dipole needn't follow from the mean Born charges, since their principal values run from 3.04 to 4.99 for Sb and from −3.35 to −0.42 for F."]}, "run_times": {"this_property": ["r²SCAN+rVV10 finite-difference Γ-point phonons with their ground state (36 atoms, 20 k-points): 8.0 min on 16 vCPUs (AMD EPYC).", "r²SCAN DFPT permittivity and Born charges with their ground state (36 atoms, 20 k-points, further k-points of its own for the field's response): 22 s on 16 vCPUs (AMD EPYC).", "Together these used 2.2 vCPU-hours."]}}